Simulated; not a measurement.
{"formula": "K4Na2SbAs", "space_group": "P-6m2", "property": "Bader charges", "method": {"name": "r²SCAN+rVV10, with Bader's analysis of the density", "program": "our DFT code", "known_error": "In our tests on over 100 crystals, our DFT code's and VASP's mean charges of an element differed by 0.01 e in the median, and by about 0.3 e at most, in perchlorates, where our DFT code's match a calculation with all the electrons."}, "notes": ["A Bader charge is not an oxidation state: in a salt it's usually smaller, and in an alloy it also counts how the atoms share the space.", "Our own script averages the atoms' charges, and gives any maximum of the density on a bond between two like atoms of a non-metal or metalloid to those atoms.", "The values leave out spin–orbit coupling.", "The remaining notes are on the crystal's structure and ground state.", "Without spin–orbit coupling, a narrow gap in r²SCAN+rVV10 of a compound of Sb, Te, Hg or Tl can be too wide as well as too narrow.", "With spin–orbit coupling a gap in r²SCAN+rVV10 is usually too narrow, so it needn't be nearer the real one than the gap without."], "structure": {"cell": {"a": 5.449, "c": 10.658}, "sites": [["K", "2g", 0, 0, 0.3415], ["K", "2h", "1/3", "2/3", 0.1716], ["Na", "1e", "2/3", "1/3", 0], ["Na", "1f", "2/3", "1/3", 0.5], ["Sb", "1a", 0, 0, 0], ["As", "1d", "1/3", "2/3", 0.5]], "relaxed_in": "r²SCAN+rVV10", "starting_structure": "a calculated one from the Open Quantum Materials Database"}, "values": {"mean_charges_e": {"K": 0.7, "Na": 0.75, "Sb": -2.15, "As": -2.16}, "mean_basin_volumes_Å3": {"K": 25.5, "Na": 13.9, "Sb": 76.2, "As": 68.2}}, "ground_state": {"method": "r²SCAN+rVV10", "program": "our DFT code", "energy_above_hull_meV_per_atom": 7, "magnetic_order": "none"}, "run_times": {"this_property": ["Our DFT code, r²SCAN+rVV10 single point with Bader charges (8 atoms, 196 k-points): 17 s on 4 vCPUs (AMD EPYC)."]}}